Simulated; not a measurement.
{"formula": "CaSiO3", "space_group": "P2_1/m", "property": "spin–orbit splittings at the band edges", "method": {"name": "r²SCAN with spin–orbit coupling", "program": "dft", "known_error": "In our tests on 11 semiconductors with no atom heavier than tellurium, r²SCAN's split-off energies were typically 5% under the measured ones (in Carrier and Wei, arXiv:cond-mat/0403409), while its gaps are usually too narrow, and its spin splittings have had only one test against measurement (Sakano et al., arXiv:1205.3005)."}, "notes": ["The bands, and so the gap, were made self-consistent with spin–orbit coupling, with no atom moved.", "The crystal has an inversion, which with time reversal keeps every level twofold, so no band's spins are split.", "Coordinates of k are in the reciprocal axes of the conventional cell.", "The remaining notes are on the crystal's structure and ground state.", "The gap in r²SCAN is typically 20 to 30% too narrow, by our tests."], "caution": "The crystal's structure or ground state is in some doubt; see the notes after the results.", "values": {"r²SCAN_gap_without_the_coupling_eV": 5.17, "r²SCAN_gap_with_the_coupling_eV": 5.17, "valence_top_at": "zone-boundary point k = (0.5, 0, 0)", "conduction_bottom_at": "Γ", "valence_spin_splitting_meV": 0, "valence_spin_splitting_coefficient_α_eV_Å": 0, "conduction_spin_splitting_meV": 0, "conduction_spin_splitting_coefficient_α_eV_Å": 0}, "structure": {"cell": {"a": 7.03, "b": 6.972, "c": 8.078, "beta": 97.02}, "sites": [["Ca", "2e", 0.0098, 0.25, 0.0105], ["Ca", "2e", 0.0943, 0.25, 0.6248], ["Ca", "2e", 0.6379, 0.25, 0.2958], ["Si", "2e", 0.5165, 0.25, 0.8616], ["Si", "4f", 0.2452, 0.0185, 0.3263], ["O", "2e", 0.2929, 0.25, 0.8767], ["O", "2e", 0.2988, 0.25, 0.3376], ["O", "2e", 0.6715, 0.25, 0.0242], ["O", "4f", 0.059, 0.517, 0.1944], ["O", "4f", 0.2051, 0.5462, 0.5085], ["O", "4f", 0.4414, 0.5634, 0.2611]], "relaxed_in": "r²SCAN", "starting_structure": "a calculated one from the Open Quantum Materials Database"}, "ground_state": {"method": "r²SCAN", "program": "dft", "energy_above_hull_meV_per_atom": 56, "magnetic_order": "none"}, "notes_on_the_results": {"notes": ["Without the coupling, neither edge is a threefold level that lies clear of the other bands, so no split-off energy is given.", "The remaining notes are on the crystal's structure and ground state.", "The crystal's relaxation began in space group P-1 with 30 atoms in the primitive cell, and ended within 0.03 Å of the higher symmetry of space group P2_1/m.", "The crystal lies 56 meV per atom above another structure of this formula, a measured one (COD 9005777) in space group P-1."]}, "run_times": {"this_property": ["r²SCAN+SOC single point with band energies (30 atoms, 30 k-points, with a search for the band edges over many further k-points): 39 s on 16 vCPUs (AMD EPYC)."]}}